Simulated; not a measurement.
{"formula": "AgAu3Sn", "space_group": "Cmcm", "property": "electric field gradients and quadrupole couplings", "method": {"name": "r²SCAN", "program": "dft", "known_error": "These runs use's own PAW data, which differ from the ground state's."}, "notes": ["The gradients are for atoms at rest. Vzz is the tensor's principal value of largest size. A coupling is the size of eQVzz/h, for the isotope's tabulated quadrupole moment Q (Stone, IAEA, INDC(NDS)-0833, 2021). A site's number counts its element's sites in the structure's order.", "Spin–orbit coupling is left out, which can move the gradients at and beside Au and Sn. In our tests it moved some heavy elements' by next to nothing, and Bi's in Bi₂Se₃ by over half."], "caution": "Some of these results are doubtful; see the notes after them.", "structure": {"cell": {"a": 5.108, "b": 14.507, "c": 5.127}, "sites": [["Ag", "4c", 0, 0.1454, 0.25], ["Au", "4c", 0, 0.5513, 0.25], ["Au", "4c", 0, 0.7492, 0.25], ["Au", "4c", 0, 0.9487, 0.25], ["Sn", "4c", 0, 0.3527, 0.25]], "relaxed_in": "r²SCAN", "starting_structure": "a calculated one from the Alexandria database"}, "values": {"sites": {"Ag": {"Vzz_1e21_V_per_m2": -1.3, "asymmetry": 0.77}, "Au1": {"Vzz_1e21_V_per_m2": -11.0, "asymmetry": 0.49, "Vzz_axis": "along b (along its bonds to Au and Sn)", "isotope": "197Au", "quadrupole_coupling_size_MHz": 145, "highest_NQR_line_MHz": 75.4}, "Au2": {"Vzz_1e21_V_per_m2": -19.7, "asymmetry": 0.06, "Vzz_axis": "along b (towards a neighbouring Au)", "isotope": "197Au", "quadrupole_coupling_size_MHz": 261, "highest_NQR_line_MHz": 130}, "Au3": {"Vzz_1e21_V_per_m2": -12.7, "asymmetry": 0.37, "Vzz_axis": "along b (along its bonds to Ag and Au)", "isotope": "197Au", "quadrupole_coupling_size_MHz": 168, "highest_NQR_line_MHz": 86.1}, "Sn": {"Vzz_1e21_V_per_m2": -7.14, "asymmetry": 0.06}}}, "ground_state": {"method": "r²SCAN", "program": "dft", "energy_above_hull_meV_per_atom": 60, "magnetic_order": "none"}, "notes_on_the_results": {"notes": ["By Löwdin's projections in the DFT code, Au1's d orbitals hold 9.73 electrons, and dxy + dx²−y² − (dxz + dyz)/2 − dz² is +0.03, with z along the axis of Vzz; Au2's d orbitals hold 9.73 electrons, and dxy + dx²−y² − (dxz + dyz)/2 − dz² is +0.01, with z along the axis of Vzz; Au3's d orbitals hold 9.75 electrons, and dxy + dx²−y² − (dxz + dyz)/2 − dz² is 0.00, with z along the axis of Vzz. These counts move charge from anions to cations, so they compare only between sites with like neighbours, and to about 0.03 electron. A positive imbalance makes Vzz more positive, but uneven p orbitals, which aren't counted, often outweigh it.", "The gradient at Au1, Au2 and Au3 is less sure than the known error says. Those of linear gold(I) were 11 to 38% too small, and those of square-planar gold(III) up to 1.9 mm/s off, most of all where the measured one is near zero.", "At Ag and Sn, a coarser mesh of k-points may change the gradient by up to a quarter, or by 0.04 × 10²¹ V/m² where it is small.", "The remaining notes are on the crystal's structure and ground state.", "The crystal's relaxation began in space group C2/c with 10 atoms in the primitive cell, and ended within 0.03 Å of the higher symmetry of space group Cmcm."]}, "run_times": {"this_property": ["r²SCAN single point with electric field gradients (10 atoms, 2,112 k-points): 83 s on 16 vCPUs (Intel Xeon).", "r²SCAN single point with electric field gradients on a coarser k-mesh as a check (10 atoms, 972 k-points): 30 s on 16 vCPUs (Intel Xeon).", "r²SCAN single point (10 atoms, 480 k-points): 22 s on 16 vCPUs (AMD EPYC).", "Together these used 36 vCPU-minutes."]}}